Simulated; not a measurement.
{"material": "amorphous Sc₀.₇Zr₀.₃O₁.₂N₀.₃ on GaN", "family": "amorphous insulators on GaN and silicon carbide", "design": {"channel": "GaN", "host": "Sc", "guest": "Zr", "share": 0.3, "nitrogen": 0.2}, "what": "one periodic stack of partly crystallised Sc₀.₇Zr₀.₃O₁.₂N₀.₃ and GaN(0001), with two interfaces", "formula": "Ga120Sc31Zr13H18N135O59", "method": "Quenched from the melt with the learned potential PET-MAD, and partly relaxed in r²SCAN with the channel's inner planes held. The barriers use this stack's line-up, HSE06 edges for the channel, and dielectric-dependent PBE0 edges for the vibrating glass. The channel is two mirrored halves, whose backs are capped with hydrogen and face each other across a gap.", "check_against_measurements": {"summary": "Barriers for holes were compared with 18 photoemission values from three groups, mostly of simple oxides on GaN. A change of insulator within one group's values was 0.63 eV off, against 1.03 eV for predicting no change, but among the metal oxides alone it was hardly better than predicting no change. Barriers for electrons failed the same check (1.6 eV off, no better than no change), and oxynitrides, the interface's own dipole and the other properties are unchecked.", "properties": {"barrier for holes": {"bar": "missed, with an error in a change of 0.63 eV, where 0.5 was allowed and predicting no change gives 1.03", "least_change_taken_as_resolved": "0.65 eV"}}, "failed": {"barrier for electrons": "an error in a change of 1.63 eV, against a bar of 0.50 and 1.60 for predicting no change"}}, "known_limit": "Against 12 measured cases on GaN and SiC, ten of this method's conduction edges were within about 0.8 eV, as often high as low. MgO's was about 3 eV too low, and that of an oxide of Al and Ti 1.5 eV too high. So a change in the barrier for electrons between insulators was no better than predicting none.", "caveats": ["By our own rule, a cell is partly crystallised if its cations' strongest Bragg peak is over half a perfect crystal's. Glassy ones have 0.15 to 0.4 of it, and some lie between.", "The hybrid's gaps of these glasses can miss those of real films by about 2 eV either way. Silica's is 9.9 eV against a measured 8.9 (Afanas'ev and Stesmans, 2000), and MgO's barriers on GaN are 2.3 eV for holes and 0.1 for electrons, against a measured 1.2 and 2.8 (Supardan and colleagues, 2019)."], "quench_ps": 13.8, "partly_crystallised": true, "strongest_bragg_peak_of_the_cations": 0.532, "barriers_ev": {"electrons": 1.175, "holes": 0.036}, "r2scan_gap_at_one_k_point_ev": 1.71, "largest_force_left_ev_angstrom": 0.118, "structure_from_learned_potential": {"lattice_angstrom": [[9.567, 5.524, 0.0], [-9.567, 5.524, 0.0], [0.0, 0.0, 44.358]], "sites_fractional": [["Ga", 0.0052, 0.502, 0.632], ["Ga", 0.1725, 0.8355, 0.632], ["Ga", 0.0048, 0.0025, 0.6313], ["Ga", 0.1721, 0.337, 0.6307], ["Ga", 0.3397, 0.6713, 0.6321], ["Ga", 0.339, 0.17, 0.6329], ["Ga", 0.5063, 0.5015, 0.6311], ["Ga", 0.6723, 0.837, 0.6326], ["Ga", 0.5053, 0.0023, 0.6312], ["Ga", 0.6714, 0.3363, 0.6318], ["Ga", 0.8382, 0.6682, 0.6324], ["Ga", 0.8395, 0.1689, 0.6332], ["N", 0.1709, 0.6687, 0.6181], ["N", 0.3376, 0.0021, 0.618], ["N", 0.1717, 0.1692, 0.6179], ["N", 0.3395, 0.5039, 0.6177], ["N", 0.5056, 0.8364, 0.6176], ["N", 0.5049, 0.3346, 0.6175], ["N", 0.6723, 0.6699, 0.6185], ["N", 0.8384, 0.0021, 0.6176], ["N", 0.6715, 0.1695, 0.6182], ["N", 0.8382, 0.5018, 0.618], ["N", 0.0054, 0.8352, 0.6182], ["N", 0.005, 0.3365, 0.6176], ["Ga", 0.1671, 0.6668, 0.5739], ["Ga", 0.3338, 0.0003, 0.5739], ["Ga", 0.1673, 0.1669, 0.5737], ["Ga", 0.3341, 0.5007, 0.5736], ["Ga", 0.5008, 0.8337, 0.5737], ["Ga", 0.5005, 0.3332, 0.5736], ["Ga", 0.6676, 0.6675, 0.574], ["Ga", 0.8337, 0.0003, 0.5739], ["Ga", 0.6676, 0.1672, 0.574], ["Ga", 0.8339, 0.5001, 0.5739], ["Ga", 0.0006, 0.8335, 0.5739], ["Ga", 0.0002, 0.3335, 0.5738], ["N", 0.0, 0.5, 0.5596], ["N", 0.1667, 0.8333, 0.5596], ["N", 0.0, 0.0, 0.5596], ["N", 0.1667, 0.3333, 0.5596], ["N", 0.3333, 0.6667, 0.5596], ["N", 0.3333, 0.1667, 0.5596], ["N", 0.5, 0.5, 0.5596], ["N", 0.6667, 0.8333, 0.5596], ["N", 0.5, 0.0, 0.5596], ["N", 0.6667, 0.3333, 0.5596], ["N", 0.8333, 0.6667, 0.5596], ["N", 0.8333, 0.1667, 0.5596], ["Ga", 0.0, 0.5, 0.5154], ["Ga", 0.1667, 0.8333, 0.5154], ["Ga", 0.0, 0.0, 0.5154], ["Ga", 0.1667, 0.3333, 0.5154], ["Ga", 0.3333, 0.6667, 0.5154], ["Ga", 0.3333, 0.1667, 0.5154], ["Ga", 0.5, 0.5, 0.5154], ["Ga", 0.6667, 0.8333, 0.5154], ["Ga", 0.5, 0.0, 0.5154], ["Ga", 0.6667, 0.3333, 0.5154], ["Ga", 0.8333, 0.6667, 0.5154], ["Ga", 0.8333, 0.1667, 0.5154], ["N", 0.1667, 0.6667, 0.501], ["N", 0.3333, 1.0, 0.501], ["N", 0.1667, 0.1667, 0.501], ["N", 0.3333, 0.5, 0.501], ["N", 0.5, 0.8333, 0.501], ["N", 0.5, 0.3333, 0.501], ["N", 0.6667, 0.6667, 0.501], ["N", 0.8333, 1.0, 0.501], ["N", 0.6667, 0.1667, 0.501], ["N", 0.8333, 0.5, 0.501], ["N", 0.0, 0.8333, 0.501], ["N", 1.0, 0.3333, 0.501], ["Ga", 0.1667, 0.6667, 0.4569], ["Ga", 0.3333, 1.0, 0.4569], ["Ga", 0.1667, 0.1667, 0.4569], ["Ga", 0.3333, 0.5, 0.4569], ["Ga", 0.5, 0.8333, 0.4569], ["Ga", 0.5, 0.3333, 0.4569], ["Ga", 0.6667, 0.6667, 0.4569], ["Ga", 0.8333, 1.0, 0.4569], ["Ga", 0.6667, 0.1667, 0.4569], ["Ga", 0.8333, 0.5, 0.4569], ["Ga", 0.0, 0.8333, 0.4569], ["Ga", 1.0, 0.3333, 0.4569], ["N", 0.0, 0.5, 0.4425], ["N", 0.1667, 0.8333, 0.4425], ["N", 0.0, 0.0, 0.4425], ["N", 0.1667, 0.3333, 0.4425], ["N", 0.3333, 0.6667, 0.4425], ["N", 0.3333, 0.1667, 0.4425], ["N", 0.5, 0.5, 0.4425], ["N", 0.6667, 0.8333, 0.4425], ["N", 0.5, 0.0, 0.4425], ["N", 0.6667, 0.3333, 0.4425], ["N", 0.8333, 0.6667, 0.4425], ["N", 0.8333, 0.1667, 0.4425], ["Ga", 0.0, 0.5, 0.3983], ["Ga", 0.1667, 0.8333, 0.3983], ["Ga", 0.0, 0.0, 0.3983], ["Ga", 0.1667, 0.3333, 0.3983], ["Ga", 0.3333, 0.6667, 0.3983], ["Ga", 0.3333, 0.1667, 0.3983], ["Ga", 0.5, 0.5, 0.3983], ["Ga", 0.6667, 0.8333, 0.3983], ["Ga", 0.5, 0.0, 0.3983], ["Ga", 0.6667, 0.3333, 0.3983], ["Ga", 0.8333, 0.6667, 0.3983], ["Ga", 0.8333, 0.1667, 0.3983], ["N", 0.1667, 0.6667, 0.3839], ["N", 0.3333, 1.0, 0.3839], ["N", 0.1667, 0.1667, 0.3839], ["N", 0.3333, 0.5, 0.3839], ["N", 0.5, 0.8333, 0.3839], ["N", 0.5, 0.3333, 0.3839], ["N", 0.6667, 0.6667, 0.3839], ["N", 0.8333, 1.0, 0.3839], ["N", 0.6667, 0.1667, 0.3839], ["N", 0.8333, 0.5, 0.3839], ["N", 0.0, 0.8333, 0.3839], ["N", 1.0, 0.3333, 0.3839], ["H", 0.3333, 1.0, 0.3609], ["H", 0.1667, 0.1667, 0.3609], ["H", 0.3333, 0.5, 0.3609], ["H", 0.5, 0.8333, 0.3609], ["H", 0.6667, 0.6667, 0.3609], ["H", 0.6667, 0.1667, 0.3609], ["H", 0.8333, 0.5, 0.3609], ["H", 0.0, 0.8333, 0.3609], ["H", 1.0, 0.3333, 0.3609], ["Ga", 0.9967, 0.4974, 0.001], ["Ga", 0.1595, 0.8301, 0.0007], ["Ga", 0.9922, 0.9955, 0.9994], ["Ga", 0.162, 0.329, 0.9997], ["Ga", 0.3262, 0.6624, 0.9998], ["Ga", 0.3259, 0.1599, 0.9987], ["Ga", 0.4922, 0.4921, 0.9999], ["Ga", 0.6583, 0.8297, 0.0018], ["Ga", 0.4908, 0.9961, 0.9992], ["Ga", 0.6619, 0.3296, 0.0007], ["Ga", 0.8276, 0.6657, 0.001], ["Ga", 0.8265, 0.1622, 0.0012], ["N", 0.1614, 0.6643, 0.0149], ["N", 0.3263, 0.9973, 0.0148], ["N", 0.1614, 0.1627, 0.0137], ["N", 0.3273, 0.4952, 0.0143], ["N", 0.4924, 0.8301, 0.0148], ["N", 0.4932, 0.3271, 0.0138], ["N", 0.6581, 0.661, 0.0143], ["N", 0.8268, 0.9953, 0.0151], ["N", 0.6604, 0.163, 0.0147], ["N", 0.8288, 0.4981, 0.0143], ["N", 0.9937, 0.8308, 0.0149], ["N", 0.9961, 0.3295, 0.0142], ["Ga", 0.1665, 0.6668, 0.0587], ["Ga", 0.3328, 0.0001, 0.0585], ["Ga", 0.1663, 0.1662, 0.0581], ["Ga", 0.3325, 0.4995, 0.0584], ["Ga", 0.4988, 0.8332, 0.0586], ["Ga", 0.4987, 0.3323, 0.0583], ["Ga", 0.6654, 0.6658, 0.0586], ["Ga", 0.8329, 0.9993, 0.0588], ["Ga", 0.6656, 0.1659, 0.0586], ["Ga", 0.8329, 0.4998, 0.0586], ["Ga", 0.9997, 0.8334, 0.0587], ["Ga", 0.9999, 0.3328, 0.0586], ["N", 0.0, 0.5, 0.073], ["N", 0.1667, 0.8333, 0.073], ["N", 0.0, 0.0, 0.073], ["N", 0.1667, 0.3333, 0.073], ["N", 0.3333, 0.6667, 0.073], ["N", 0.3333, 0.1667, 0.073], ["N", 0.5, 0.5, 0.073], ["N", 0.6667, 0.8333, 0.073], ["N", 0.5, 0.0, 0.073], ["N", 0.6667, 0.3333, 0.073], ["N", 0.8333, 0.6667, 0.073], ["N", 0.8333, 0.1667, 0.073], ["Ga", 0.0, 0.5, 0.1171], ["Ga", 0.1667, 0.8333, 0.1171], ["Ga", 0.0, 0.0, 0.1171], ["Ga", 0.1667, 0.3333, 0.1171], ["Ga", 0.3333, 0.6667, 0.1171], ["Ga", 0.3333, 0.1667, 0.1171], ["Ga", 0.5, 0.5, 0.1171], ["Ga", 0.6667, 0.8333, 0.1171], ["Ga", 0.5, 0.0, 0.1171], ["Ga", 0.6667, 0.3333, 0.1171], ["Ga", 0.8333, 0.6667, 0.1171], ["Ga", 0.8333, 0.1667, 0.1171], ["N", 0.1667, 0.6667, 0.1315], ["N", 0.3333, 1.0, 0.1315], ["N", 0.1667, 0.1667, 0.1315], ["N", 0.3333, 0.5, 0.1315], ["N", 0.5, 0.8333, 0.1315], ["N", 0.5, 0.3333, 0.1315], ["N", 0.6667, 0.6667, 0.1315], ["N", 0.8333, 1.0, 0.1315], ["N", 0.6667, 0.1667, 0.1315], ["N", 0.8333, 0.5, 0.1315], ["N", 0.0, 0.8333, 0.1315], ["N", 1.0, 0.3333, 0.1315], ["Ga", 0.1667, 0.6667, 0.1757], ["Ga", 0.3333, 1.0, 0.1757], ["Ga", 0.1667, 0.1667, 0.1757], ["Ga", 0.3333, 0.5, 0.1757], ["Ga", 0.5, 0.8333, 0.1757], ["Ga", 0.5, 0.3333, 0.1757], ["Ga", 0.6667, 0.6667, 0.1757], ["Ga", 0.8333, 1.0, 0.1757], ["Ga", 0.6667, 0.1667, 0.1757], ["Ga", 0.8333, 0.5, 0.1757], ["Ga", 0.0, 0.8333, 0.1757], ["Ga", 1.0, 0.3333, 0.1757], ["N", 0.0, 0.5, 0.1901], ["N", 0.1667, 0.8333, 0.1901], ["N", 0.0, 0.0, 0.1901], ["N", 0.1667, 0.3333, 0.1901], ["N", 0.3333, 0.6667, 0.1901], ["N", 0.3333, 0.1667, 0.1901], ["N", 0.5, 0.5, 0.1901], ["N", 0.6667, 0.8333, 0.1901], ["N", 0.5, 0.0, 0.1901], ["N", 0.6667, 0.3333, 0.1901], ["N", 0.8333, 0.6667, 0.1901], ["N", 0.8333, 0.1667, 0.1901], ["Ga", 0.0, 0.5, 0.2342], ["Ga", 0.1667, 0.8333, 0.2342], ["Ga", 0.0, 0.0, 0.2342], ["Ga", 0.1667, 0.3333, 0.2342], ["Ga", 0.3333, 0.6667, 0.2342], ["Ga", 0.3333, 0.1667, 0.2342], ["Ga", 0.5, 0.5, 0.2342], ["Ga", 0.6667, 0.8333, 0.2342], ["Ga", 0.5, 0.0, 0.2342], ["Ga", 0.6667, 0.3333, 0.2342], ["Ga", 0.8333, 0.6667, 0.2342], ["Ga", 0.8333, 0.1667, 0.2342], ["N", 0.1667, 0.6667, 0.2486], ["N", 0.3333, 1.0, 0.2486], ["N", 0.1667, 0.1667, 0.2486], ["N", 0.3333, 0.5, 0.2486], ["N", 0.5, 0.8333, 0.2486], ["N", 0.5, 0.3333, 0.2486], ["N", 0.6667, 0.6667, 0.2486], ["N", 0.8333, 1.0, 0.2486], ["N", 0.6667, 0.1667, 0.2486], ["N", 0.8333, 0.5, 0.2486], ["N", 0.0, 0.8333, 0.2486], ["N", 1.0, 0.3333, 0.2486], ["H", 0.3333, 1.0, 0.2716], ["H", 0.1667, 0.1667, 0.2716], ["H", 0.3333, 0.5, 0.2716], ["H", 0.5, 0.8333, 0.2716], ["H", 0.6667, 0.6667, 0.2716], ["H", 0.6667, 0.1667, 0.2716], ["H", 0.8333, 0.5, 0.2716], ["H", 0.0, 0.8333, 0.2716], ["H", 1.0, 0.3333, 0.2716], ["Sc", 0.1912, 0.3509, 0.7556], ["O", 0.0594, 0.8723, 0.7822], ["Zr", 0.2514, 0.7731, 0.8654], ["Zr", 0.5252, 0.069, 0.812], ["O", 0.2482, 0.7401, 0.7877], ["O", 0.691, 0.0226, 0.7247], ["Sc", 0.5096, 0.3406, 0.702], ["Sc", 0.0555, 0.2208, 0.818], ["Sc", 0.8198, 0.1821, 0.761], ["O", 0.0156, 0.6756, 0.7221], ["O", 0.1437, 0.1414, 0.9068], ["O", 0.4606, 0.2711, 0.9002], ["O", 0.5073, 0.0047, 0.6745], ["N", 0.8676, 0.8599, 0.7294], ["Zr", 0.8457, 0.5037, 0.7026], ["N", 0.9808, 0.9909, 0.9568], ["Sc", 0.3678, 0.2541, 0.8084], ["O", 0.6993, 0.2271, 0.7874], ["O", 0.5023, 0.681, 0.7273], ["O", 0.6447, 0.8172, 0.9589], ["O", 0.1828, 0.8392, 0.6752], ["O", 0.0118, 0.5063, 0.675], ["O", 0.1833, 0.3451, 0.6734], ["O", 0.48, 0.8214, 0.9109], ["O", 0.2689, 0.9366, 0.9003], ["O", 0.1802, 0.2001, 0.7837], ["Zr", 0.0146, 0.0083, 0.7579], ["N", 0.5618, 0.9287, 0.7896], ["Sc", 0.5174, 0.178, 0.9347], ["O", 0.1875, 0.5015, 0.7221], ["O", 0.012, 0.0022, 0.674], ["Sc", 0.8327, 0.5065, 0.9404], ["O", 0.3281, 0.4823, 0.9072], ["Zr", 0.9934, 0.4689, 0.872], ["O", 0.8755, 0.0392, 0.783], ["Sc", 0.1421, 0.4903, 0.9331], ["Sc", 0.6432, 0.9991, 0.9353], ["O", 0.5034, 0.4912, 0.6733], ["Sc", 0.686, 0.1772, 0.6986], ["O", 0.8065, 0.0052, 0.907], ["Sc", 0.5747, 0.8066, 0.8735], ["O", 0.3753, 0.0687, 0.7869], ["O", 0.5426, 0.3869, 0.7854], ["Sc", 0.8434, 0.0061, 0.6991], ["N", 0.4792, 0.9967, 0.957], ["Sc", 0.7989, 0.6888, 0.8725], ["O", 0.9841, 0.3188, 0.9034], ["O", 0.7995, 0.312, 0.8565], ["O", 0.6655, 0.34, 0.9584], ["Sc", 0.2396, 0.896, 0.7667], ["N", 0.3143, 0.6498, 0.9572], ["O", 0.6775, 0.8544, 0.6742], ["Sc", 0.5892, 0.5588, 0.8133], ["Sc", 0.7928, 0.1393, 0.8734], ["Sc", 0.8126, 0.8201, 0.9352], ["N", 0.149, 0.6261, 0.8998], ["Sc", 0.9975, 0.831, 0.6991], ["O", 0.2896, 0.5342, 0.7802], ["Sc", 0.0055, 0.3318, 0.6993], ["O", 0.9892, 0.4919, 0.9589], ["O", 0.1993, 0.1229, 0.8445], ["N", 0.0275, 0.1754, 0.7273], ["O", 0.0784, 0.6482, 0.8399], ["O", 0.6851, 0.4991, 0.728], ["Sc", 0.3427, 0.1059, 0.8689], ["Sc", 0.5247, 0.8505, 0.6998], ["Sc", 0.6966, 0.6838, 0.747], ["O", 0.3374, 0.349, 0.7232], ["O", 0.3227, 0.1572, 0.9555], ["Sc", 0.0169, 0.0019, 0.866], ["O", 0.8219, 0.1439, 0.9596], ["Zr", 0.3526, 0.0189, 0.7007], ["O", 0.8177, 0.6629, 0.9586], ["O", 0.7755, 0.6319, 0.7823], ["O", 0.9477, 0.8176, 0.8442], ["Zr", 0.4274, 0.7425, 0.7683], ["O", 0.0191, 0.3253, 0.7817], ["N", 0.1047, 0.4144, 0.8408], ["O", 0.8188, 0.5171, 0.8956], ["O", 0.1515, 0.3182, 0.956], ["O", 0.8589, 0.6676, 0.6738], ["N", 0.903, 0.0741, 0.8441], ["Zr", 0.475, 0.6431, 0.9354], ["O", 0.6483, 0.6995, 0.9028], ["Zr", 0.1117, 0.5286, 0.8014], ["O", 0.5141, 0.1767, 0.7216], ["Sc", 0.6545, 0.3606, 0.8678], ["O", 0.1591, 0.8366, 0.9589], ["Sc", 0.9439, 0.6994, 0.8089], ["O", 0.4683, 0.4772, 0.9575], ["N", 0.8401, 0.3378, 0.7268], ["Sc", 0.1785, 0.1769, 0.6967], ["Zr", 0.7187, 0.9165, 0.8133], ["O", 0.6301, 0.9846, 0.8484], ["N", 0.3475, 0.6802, 0.675], ["O", 0.6414, 0.1423, 0.9059], ["O", 0.1777, 0.001, 0.7264], ["Sc", 0.3106, 0.8213, 0.9358], ["Sc", 0.304, 0.4864, 0.8598], ["O", 0.5051, 0.2222, 0.84], ["Zr", 0.9789, 0.1528, 0.9333], ["N", 0.8494, 0.176, 0.675], ["Sc", 0.3245, 0.31, 0.928], ["O", 0.3572, 0.9561, 0.8438], ["O", 0.6801, 0.3491, 0.6747], ["O", 0.9531, 0.8476, 0.9029], ["N", 0.346, 0.1716, 0.6754], ["O", 0.3813, 0.6985, 0.8546], ["N", 0.3461, 0.8375, 0.7292], ["N", 0.4031, 0.4259, 0.8332], ["O", 0.7271, 0.5333, 0.8418], ["Sc", 0.1318, 0.9678, 0.9317], ["O", 0.6725, 0.7513, 0.8424], ["Sc", 0.7284, 0.4187, 0.7716], ["Zr", 0.3655, 0.5232, 0.6966], ["Zr", 0.1907, 0.6777, 0.7033], ["O", 0.5996, 0.7184, 0.7835], ["O", 0.9349, 0.5238, 0.7896]]}, "structure_after_r2scan": {"lattice_angstrom": [[9.567, 5.524, 0.0], [-9.567, 5.524, 0.0], [0.0, 0.0, 44.358]], "sites_fractional": [["Ga", 0.0046, 0.5032, 0.6323], ["Ga", 0.1718, 0.8369, 0.6325], ["Ga", 0.004, 0.0037, 0.6315], ["Ga", 0.1715, 0.3383, 0.631], ["Ga", 0.3391, 0.6727, 0.6328], ["Ga", 0.3385, 0.1713, 0.6334], ["Ga", 0.5057, 0.5027, 0.6315], ["Ga", 0.6716, 0.8383, 0.6328], ["Ga", 0.5046, 0.0035, 0.6317], ["Ga", 0.6708, 0.3376, 0.6322], ["Ga", 0.8379, 0.6696, 0.6326], ["Ga", 0.8389, 0.1702, 0.6335], ["N", 0.1704, 0.6702, 0.6183], ["N", 0.3372, 0.0031, 0.6182], ["N", 0.1711, 0.1705, 0.618], ["N", 0.3392, 0.5051, 0.6179], ["N", 0.5051, 0.8379, 0.6178], ["N", 0.5047, 0.3362, 0.6177], ["N", 0.6718, 0.671, 0.6186], ["N", 0.8379, 0.0031, 0.6177], ["N", 0.6706, 0.1708, 0.6184], ["N", 0.8378, 0.5029, 0.6181], ["N", 0.0051, 0.8367, 0.6183], ["N", 0.0049, 0.3382, 0.6177], ["Ga", 0.1671, 0.6671, 0.5742], ["Ga", 0.3338, 0.0005, 0.5742], ["Ga", 0.1674, 0.1671, 0.574], ["Ga", 0.3341, 0.5009, 0.574], ["Ga", 0.5008, 0.8339, 0.574], ["Ga", 0.5005, 0.3333, 0.574], ["Ga", 0.6675, 0.6676, 0.5743], ["Ga", 0.8338, 0.0005, 0.5741], ["Ga", 0.6673, 0.1672, 0.5743], ["Ga", 0.8339, 0.5002, 0.5741], ["Ga", 0.0007, 0.8337, 0.5742], ["Ga", 0.0003, 0.3338, 0.574], ["N", 0.0, 0.5, 0.5596], ["N", 0.1667, 0.8333, 0.5596], ["N", 0.0, 0.0, 0.5596], ["N", 0.1667, 0.3333, 0.5596], ["N", 0.3333, 0.6667, 0.5596], ["N", 0.3333, 0.1667, 0.5596], ["N", 0.5, 0.5, 0.5596], ["N", 0.6667, 0.8333, 0.5596], ["N", 0.5, 0.0, 0.5596], ["N", 0.6667, 0.3333, 0.5596], ["N", 0.8333, 0.6667, 0.5596], ["N", 0.8333, 0.1667, 0.5596], ["Ga", 0.0, 0.5, 0.5154], ["Ga", 0.1667, 0.8333, 0.5154], ["Ga", 0.0, 0.0, 0.5154], ["Ga", 0.1667, 0.3333, 0.5154], ["Ga", 0.3333, 0.6667, 0.5154], ["Ga", 0.3333, 0.1667, 0.5154], ["Ga", 0.5, 0.5, 0.5154], ["Ga", 0.6667, 0.8333, 0.5154], ["Ga", 0.5, 0.0, 0.5154], ["Ga", 0.6667, 0.3333, 0.5154], ["Ga", 0.8333, 0.6667, 0.5154], ["Ga", 0.8333, 0.1667, 0.5154], ["N", 0.1667, 0.6667, 0.501], ["N", 0.3333, 1.0, 0.501], ["N", 0.1667, 0.1667, 0.501], ["N", 0.3333, 0.5, 0.501], ["N", 0.5, 0.8333, 0.501], ["N", 0.5, 0.3333, 0.501], ["N", 0.6667, 0.6667, 0.501], ["N", 0.8333, 1.0, 0.501], ["N", 0.6667, 0.1667, 0.501], ["N", 0.8333, 0.5, 0.501], ["N", 0.0, 0.8333, 0.501], ["N", 1.0, 0.3333, 0.501], ["Ga", 0.1667, 0.6667, 0.4569], ["Ga", 0.3333, 1.0, 0.4569], ["Ga", 0.1667, 0.1667, 0.4569], ["Ga", 0.3333, 0.5, 0.4569], ["Ga", 0.5, 0.8333, 0.4569], ["Ga", 0.5, 0.3333, 0.4569], ["Ga", 0.6667, 0.6667, 0.4569], ["Ga", 0.8333, 1.0, 0.4569], ["Ga", 0.6667, 0.1667, 0.4569], ["Ga", 0.8333, 0.5, 0.4569], ["Ga", 0.0, 0.8333, 0.4569], ["Ga", 1.0, 0.3333, 0.4569], ["N", 0.0, 0.5, 0.4425], ["N", 0.1667, 0.8333, 0.4425], ["N", 0.0, 0.0, 0.4425], ["N", 0.1667, 0.3333, 0.4425], ["N", 0.3333, 0.6667, 0.4425], ["N", 0.3333, 0.1667, 0.4425], ["N", 0.5, 0.5, 0.4425], ["N", 0.6667, 0.8333, 0.4425], ["N", 0.5, 0.0, 0.4425], ["N", 0.6667, 0.3333, 0.4425], ["N", 0.8333, 0.6667, 0.4425], ["N", 0.8333, 0.1667, 0.4425], ["Ga", 0.0, 0.5, 0.3983], ["Ga", 0.1667, 0.8333, 0.3983], ["Ga", 0.0, 0.0, 0.3983], ["Ga", 0.1667, 0.3333, 0.3983], ["Ga", 0.3333, 0.6667, 0.3983], ["Ga", 0.3333, 0.1667, 0.3983], ["Ga", 0.5, 0.5, 0.3983], ["Ga", 0.6667, 0.8333, 0.3983], ["Ga", 0.5, 0.0, 0.3983], ["Ga", 0.6667, 0.3333, 0.3983], ["Ga", 0.8333, 0.6667, 0.3983], ["Ga", 0.8333, 0.1667, 0.3983], ["N", 0.1667, 0.6667, 0.3839], ["N", 0.3333, 1.0, 0.3839], ["N", 0.1667, 0.1667, 0.3839], ["N", 0.3333, 0.5, 0.3839], ["N", 0.5, 0.8333, 0.3839], ["N", 0.5, 0.3333, 0.3839], ["N", 0.6667, 0.6667, 0.3839], ["N", 0.8333, 1.0, 0.3839], ["N", 0.6667, 0.1667, 0.3839], ["N", 0.8333, 0.5, 0.3839], ["N", 0.0, 0.8333, 0.3839], ["N", 1.0, 0.3333, 0.3839], ["H", 0.3333, 1.0, 0.3609], ["H", 0.1667, 0.1667, 0.3609], ["H", 0.3333, 0.5, 0.3609], ["H", 0.5, 0.8333, 0.3609], ["H", 0.6667, 0.6667, 0.3609], ["H", 0.6667, 0.1667, 0.3609], ["H", 0.8333, 0.5, 0.3609], ["H", 0.0, 0.8333, 0.3609], ["H", 1.0, 0.3333, 0.3609], ["Ga", 0.9988, 0.4979, 0.001], ["Ga", 0.1618, 0.8307, 0.0005], ["Ga", 0.9939, 0.9957, 0.9991], ["Ga", 0.1638, 0.3293, 0.9996], ["Ga", 0.328, 0.6627, 0.9995], ["Ga", 0.3279, 0.1603, 0.9987], ["Ga", 0.4939, 0.4926, 0.9998], ["Ga", 0.6603, 0.83, 0.0017], ["Ga", 0.493, 0.9966, 0.9993], ["Ga", 0.6642, 0.3306, 0.0007], ["Ga", 0.8296, 0.6663, 0.0009], ["Ga", 0.8287, 0.1624, 0.0011], ["N", 0.1633, 0.6648, 0.0149], ["N", 0.328, 0.9977, 0.0149], ["N", 0.1634, 0.1633, 0.0137], ["N", 0.3289, 0.4953, 0.0144], ["N", 0.4943, 0.8302, 0.0148], ["N", 0.4953, 0.3277, 0.0139], ["N", 0.66, 0.6612, 0.0143], ["N", 0.8283, 0.9954, 0.0152], ["N", 0.663, 0.1641, 0.0146], ["N", 0.8309, 0.4988, 0.0143], ["N", 0.9958, 0.8311, 0.0148], ["N", 0.9978, 0.3299, 0.0143], ["Ga", 0.1668, 0.667, 0.0585], ["Ga", 0.3329, 0.0001, 0.0584], ["Ga", 0.1666, 0.1663, 0.0579], ["Ga", 0.3326, 0.4995, 0.0583], ["Ga", 0.499, 0.8332, 0.0585], ["Ga", 0.4989, 0.3323, 0.0582], ["Ga", 0.6656, 0.6658, 0.0585], ["Ga", 0.8331, 0.9994, 0.0587], ["Ga", 0.6659, 0.166, 0.0584], ["Ga", 0.8332, 0.5, 0.0585], ["Ga", 0.9999, 0.8335, 0.0585], ["Ga", 0.0001, 0.3329, 0.0584], ["N", 0.0, 0.5, 0.073], ["N", 0.1667, 0.8333, 0.073], ["N", 0.0, 0.0, 0.073], ["N", 0.1667, 0.3333, 0.073], ["N", 0.3333, 0.6667, 0.073], ["N", 0.3333, 0.1667, 0.073], ["N", 0.5, 0.5, 0.073], ["N", 0.6667, 0.8333, 0.073], ["N", 0.5, 0.0, 0.073], ["N", 0.6667, 0.3333, 0.073], ["N", 0.8333, 0.6667, 0.073], ["N", 0.8333, 0.1667, 0.073], ["Ga", 0.0, 0.5, 0.1171], ["Ga", 0.1667, 0.8333, 0.1171], ["Ga", 0.0, 0.0, 0.1171], ["Ga", 0.1667, 0.3333, 0.1171], ["Ga", 0.3333, 0.6667, 0.1171], ["Ga", 0.3333, 0.1667, 0.1171], ["Ga", 0.5, 0.5, 0.1171], ["Ga", 0.6667, 0.8333, 0.1171], ["Ga", 0.5, 0.0, 0.1171], ["Ga", 0.6667, 0.3333, 0.1171], ["Ga", 0.8333, 0.6667, 0.1171], ["Ga", 0.8333, 0.1667, 0.1171], ["N", 0.1667, 0.6667, 0.1315], ["N", 0.3333, 1.0, 0.1315], ["N", 0.1667, 0.1667, 0.1315], ["N", 0.3333, 0.5, 0.1315], ["N", 0.5, 0.8333, 0.1315], ["N", 0.5, 0.3333, 0.1315], ["N", 0.6667, 0.6667, 0.1315], ["N", 0.8333, 1.0, 0.1315], ["N", 0.6667, 0.1667, 0.1315], ["N", 0.8333, 0.5, 0.1315], ["N", 0.0, 0.8333, 0.1315], ["N", 1.0, 0.3333, 0.1315], ["Ga", 0.1667, 0.6667, 0.1757], ["Ga", 0.3333, 1.0, 0.1757], ["Ga", 0.1667, 0.1667, 0.1757], ["Ga", 0.3333, 0.5, 0.1757], ["Ga", 0.5, 0.8333, 0.1757], ["Ga", 0.5, 0.3333, 0.1757], ["Ga", 0.6667, 0.6667, 0.1757], ["Ga", 0.8333, 1.0, 0.1757], ["Ga", 0.6667, 0.1667, 0.1757], ["Ga", 0.8333, 0.5, 0.1757], ["Ga", 0.0, 0.8333, 0.1757], ["Ga", 1.0, 0.3333, 0.1757], ["N", 0.0, 0.5, 0.1901], ["N", 0.1667, 0.8333, 0.1901], ["N", 0.0, 0.0, 0.1901], ["N", 0.1667, 0.3333, 0.1901], ["N", 0.3333, 0.6667, 0.1901], ["N", 0.3333, 0.1667, 0.1901], ["N", 0.5, 0.5, 0.1901], ["N", 0.6667, 0.8333, 0.1901], ["N", 0.5, 0.0, 0.1901], ["N", 0.6667, 0.3333, 0.1901], ["N", 0.8333, 0.6667, 0.1901], ["N", 0.8333, 0.1667, 0.1901], ["Ga", 0.0, 0.5, 0.2342], ["Ga", 0.1667, 0.8333, 0.2342], ["Ga", 0.0, 0.0, 0.2342], ["Ga", 0.1667, 0.3333, 0.2342], ["Ga", 0.3333, 0.6667, 0.2342], ["Ga", 0.3333, 0.1667, 0.2342], ["Ga", 0.5, 0.5, 0.2342], ["Ga", 0.6667, 0.8333, 0.2342], ["Ga", 0.5, 0.0, 0.2342], ["Ga", 0.6667, 0.3333, 0.2342], ["Ga", 0.8333, 0.6667, 0.2342], ["Ga", 0.8333, 0.1667, 0.2342], ["N", 0.1667, 0.6667, 0.2486], ["N", 0.3333, 1.0, 0.2486], ["N", 0.1667, 0.1667, 0.2486], ["N", 0.3333, 0.5, 0.2486], ["N", 0.5, 0.8333, 0.2486], ["N", 0.5, 0.3333, 0.2486], ["N", 0.6667, 0.6667, 0.2486], ["N", 0.8333, 1.0, 0.2486], ["N", 0.6667, 0.1667, 0.2486], ["N", 0.8333, 0.5, 0.2486], ["N", 0.0, 0.8333, 0.2486], ["N", 1.0, 0.3333, 0.2486], ["H", 0.3333, 1.0, 0.2716], ["H", 0.1667, 0.1667, 0.2716], ["H", 0.3333, 0.5, 0.2716], ["H", 0.5, 0.8333, 0.2716], ["H", 0.6667, 0.6667, 0.2716], ["H", 0.6667, 0.1667, 0.2716], ["H", 0.8333, 0.5, 0.2716], ["H", 0.0, 0.8333, 0.2716], ["H", 1.0, 0.3333, 0.2716], ["Sc", 0.1906, 0.3536, 0.756], ["O", 0.0592, 0.8749, 0.7822], ["Zr", 0.2503, 0.7728, 0.8652], ["Zr", 0.5277, 0.0723, 0.812], ["O", 0.245, 0.7416, 0.7881], ["O", 0.6898, 0.0249, 0.7245], ["Sc", 0.5076, 0.343, 0.7025], ["Sc", 0.0555, 0.2225, 0.818], ["Sc", 0.8223, 0.1846, 0.7607], ["O", 0.0136, 0.6769, 0.7221], ["O", 0.1473, 0.1419, 0.9072], ["O", 0.4634, 0.2694, 0.9004], ["O", 0.506, 0.0075, 0.6746], ["N", 0.8669, 0.862, 0.7296], ["Zr", 0.844, 0.5061, 0.7028], ["N", 0.9842, 0.9909, 0.9567], ["Sc", 0.3661, 0.2522, 0.8087], ["O", 0.701, 0.2279, 0.7872], ["O", 0.5017, 0.6836, 0.7273], ["O", 0.6477, 0.8164, 0.959], ["O", 0.1812, 0.8413, 0.6754], ["O", 0.0107, 0.5081, 0.675], ["O", 0.1818, 0.3466, 0.6734], ["O", 0.4848, 0.8225, 0.9113], ["O", 0.27, 0.934, 0.9001], ["O", 0.1807, 0.2017, 0.7836], ["Zr", 0.0149, 0.0109, 0.7582], ["N", 0.5587, 0.927, 0.7902], ["Sc", 0.5223, 0.1793, 0.9349], ["O", 0.1857, 0.5033, 0.7221], ["O", 0.0104, 0.0041, 0.674], ["Sc", 0.8369, 0.5081, 0.9403], ["O", 0.3304, 0.4818, 0.9075], ["Zr", 0.9928, 0.4688, 0.872], ["O", 0.8736, 0.0385, 0.7829], ["Sc", 0.1449, 0.4906, 0.933], ["Sc", 0.6479, 0.9994, 0.9353], ["O", 0.5012, 0.4934, 0.6735], ["Sc", 0.684, 0.1791, 0.699], ["O", 0.8112, 0.0066, 0.9071], ["Sc", 0.5745, 0.8071, 0.8732], ["O", 0.3767, 0.0706, 0.7872], ["O", 0.5425, 0.3865, 0.7866], ["Sc", 0.8409, 0.007, 0.6993], ["N", 0.4839, 0.9976, 0.9572], ["Sc", 0.7975, 0.6867, 0.8726], ["O", 0.9881, 0.3198, 0.9034], ["O", 0.7998, 0.3111, 0.8568], ["O", 0.6699, 0.3416, 0.9585], ["Sc", 0.2397, 0.8986, 0.7671], ["N", 0.3173, 0.6505, 0.957], ["O", 0.6754, 0.857, 0.6741], ["Sc", 0.5861, 0.5578, 0.8138], ["Sc", 0.7949, 0.139, 0.8734], ["Sc", 0.8161, 0.8207, 0.9349], ["N", 0.1509, 0.6242, 0.8997], ["Sc", 0.9965, 0.8331, 0.6993], ["O", 0.287, 0.535, 0.7805], ["Sc", 0.0042, 0.3337, 0.6995], ["O", 0.9924, 0.4926, 0.9591], ["O", 0.1999, 0.1179, 0.8445], ["N", 0.0248, 0.1782, 0.7273], ["O", 0.0759, 0.6462, 0.8403], ["O", 0.6839, 0.5002, 0.7285], ["Sc", 0.3443, 0.1035, 0.8689], ["Sc", 0.5238, 0.8532, 0.7002], ["Sc", 0.6948, 0.6851, 0.7473], ["O", 0.3356, 0.3511, 0.7233], ["O", 0.3269, 0.1582, 0.9557], ["Sc", 0.0173, 0.9999, 0.8658], ["O", 0.8262, 0.1435, 0.9597], ["Zr", 0.351, 0.0212, 0.7013], ["O", 0.8219, 0.6642, 0.9587], ["O", 0.7734, 0.6332, 0.7828], ["O", 0.9444, 0.8155, 0.8439], ["Zr", 0.4244, 0.7429, 0.7687], ["O", 0.018, 0.3266, 0.7817], ["N", 0.1034, 0.4137, 0.8407], ["O", 0.82, 0.5169, 0.8958], ["O", 0.1532, 0.3179, 0.9562], ["O", 0.8581, 0.6698, 0.6738], ["N", 0.905, 0.0742, 0.8441], ["Zr", 0.4784, 0.6431, 0.9349], ["O", 0.6508, 0.7008, 0.9028], ["Zr", 0.1094, 0.5287, 0.8016], ["O", 0.5124, 0.1793, 0.7218], ["Sc", 0.6543, 0.3588, 0.8685], ["O", 0.1642, 0.8381, 0.9589], ["Sc", 0.9446, 0.7024, 0.8083], ["O", 0.4712, 0.4785, 0.9576], ["N", 0.8394, 0.3399, 0.7268], ["Sc", 0.1768, 0.1788, 0.697], ["Zr", 0.717, 0.9145, 0.8131], ["O", 0.6326, 0.9853, 0.8485], ["N", 0.3466, 0.6822, 0.6753], ["O", 0.6442, 0.1422, 0.9063], ["O", 0.1756, 0.0042, 0.7263], ["Sc", 0.3153, 0.8223, 0.9356], ["Sc", 0.3012, 0.486, 0.8602], ["O", 0.5056, 0.2222, 0.8404], ["Zr", 0.9832, 0.1545, 0.9328], ["N", 0.8477, 0.1781, 0.675], ["Sc", 0.3284, 0.3098, 0.9279], ["O", 0.3606, 0.9559, 0.8438], ["O", 0.6784, 0.3506, 0.6748], ["O", 0.9562, 0.8468, 0.9028], ["N", 0.3446, 0.1739, 0.6757], ["O", 0.3808, 0.6981, 0.855], ["N", 0.3451, 0.8407, 0.7291], ["N", 0.3972, 0.4244, 0.8329], ["O", 0.7198, 0.5295, 0.8427], ["Sc", 0.1344, 0.967, 0.9315], ["O", 0.6713, 0.7502, 0.8424], ["Sc", 0.7277, 0.4192, 0.772], ["Zr", 0.3642, 0.5255, 0.6971], ["Zr", 0.1885, 0.6794, 0.7036], ["O", 0.5955, 0.7171, 0.7838], ["O", 0.9323, 0.5239, 0.7898]]}, "definitions": "The barrier for holes is the channel's valence edge less the insulator's, and that for electrons is the insulator's conduction edge less the channel's. By our own rule, the glass's valence edge passes over one filled level for every 20 anions, which in oxides usually puts it 0.2 to 0.7 eV under the highest, and with nitrogen can put it further. Its conduction edge passes over up to as many empty levels that are spread over fewer than ten atoms.", "run_times": ["r²SCAN and HSE06 on the channel's crystal (4 atoms): 11 s on 16 vCPUs (Intel Xeon).", "melt, quench and vibrations of the glass with PET-MAD, 6 runs (100 atoms): 1,825 to 1,915 s each on 4 vCPUs (AMD EPYC).", "r²SCAN relaxation of the glass in the DFT code, 6 runs (100 atoms): 185 to 1,062 s each on 16 vCPUs (AMD EPYC, Intel Xeon).", "levels of the glass in the DFT code, once with HSE06 and twice with dielectric-dependent PBE0, 6 runs (100 atoms): 205 to 370 s each on 16 vCPUs (AMD EPYC, Intel Xeon).", "melt and quench of the insulator on the channel with PET-MAD, 10 runs (286 atoms): 1,325 to 2,930 s each on 16 vCPUs (AMD EPYC).", "r²SCAN relaxation of the stack in the DFT code, 10 runs (376 atoms): 359 to 1,018 s each on 16 vCPUs (AMD EPYC, Intel Xeon)."]}